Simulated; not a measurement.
{"film": "amorphous Ga–Zn oxide (Ga:Zn = 1:1)", "defect": "an oxygen vacancy", "method": "Plane-wave PAW DFT in VASP 6.6.1, with the potentials In_d, Ga_d_GW, Zn, O and H, at 450 eV, in a periodic amorphous cell of about 72 metal atoms, made self-consistent at the one k-point (¼, ¼, ¼). Each run begins with a rough one in PBEsol, which in a charged cell gives a BRMIX warning, as it starts from neutral atoms. Every run is a single point at a structure that r²SCAN relaxed in our DFT code, in a cell that a learned potential had quenched. A defect's structure is a minimum from a search about one site. It needn't be the lowest there, nor its charge the stable one. The cell has one defect for about 100 O, and a uniform background cancels any charge. Its O are matched to the perfect film's by the least movement, which also names any vacant site, and a distance from the defect is from the nearest of that site and its H. r²SCAN and LAK are meta-GGAs, and HSE06 is a screened hybrid. A quadrupole coupling, as NMR sees it, is C_Q = eQV_zz/h, where V_zz is the largest principal value in size of the electric field gradient at the nucleus, with the atoms at rest and no spin. η is that tensor's asymmetry, from 0 to 1, and near 1 the sign of C_Q means little. Q is 2.85783 for ²H, −25.58 for ¹⁷O, 772 for ¹¹⁵In, 107 for ⁷¹Ga and 122 for ⁶⁷Zn, in mb (Pyykkö, Mol. Phys. 116, 1328, 2018), the last good to 8%. The cores are frozen, so their polarisation is left out. The atoms described are any H, any hydroxyl's O, the nearest metal to any H on metal and, where electrons are trapped, the nearby metal or pair of metals whose spheres gain most s electrons in r²SCAN. Beside an H, those must also match the metals that hold the electrons in our DFT code. If that leaves no O or no metal, the most changed one is added, which is that within 4 Å whose 1s level the defect moves most, up or down. In, Ga and Zn count as bonded to O within 2.65, 2.35 and 2.5 Å, and to H within 2.45, 2.2 and 2.25, and H to O within 1.3.", "film's_making": "The film is modelled by 8 cubic, periodic and stoichiometric cells of 162 atoms, with no surface and no hydrogen of their own. A learned potential cooled each from a melt, at 10 K/ps from 1,900 to 700 K, at no pressure. r²SCAN relaxed the cells to zero pressure, though a cube keeps a shear stress of about 1 GPa, and aged them: it put a vacancy (neutral, and +2) or a proton at each O, or a hydride beside each metal atom, relaxed, undid that and relaxed again, and kept any form that was over 0.04 eV lower with no O–O or metal–metal bond. A wider search can still find lower ones. A sputtered or ALD film isn't made so, and its structure may differ.", "known_errors": "Against PySCF's r²SCAN with all electrons in 11 small molecules, the gradients at In, Ga and Zn were on average 10 to 12% too small with the usual potentials, and 2 to 4% with semicore ones, which free the next s and p shells. With either they were about 4% too small at O, and 3% too large at H. In four cells of amorphous InGaZnO₄, semicore potentials raised In's by 10%, Ga's by 9% and Zn's by 4%. No value here is corrected for that. In five defects' cells with the usual potentials, a cutoff of 600 eV or four k-points moved an element's in r²SCAN by under 1% on average. No larger cell was tried, and no second code has repeated a film.", "lab_check": "Against seven measured couplings of Zn, Ga and O in crystalline oxides and hydroxides, r²SCAN's median miss was 20%, which misses our bar of 15%, LAK's 20% and HSE06's 18%. r²SCAN's were 20 to 26% too small at three Ga, 43% at the one Zn, and up to 17% too large at three O. With semicore potentials, which we tried afterwards, its median miss was 18%. We found none at In or H, or in a film.", "series": "Quadrupole couplings: oxygen vacancies in amorphous Ga–Zn oxide (Ga:Zn = 1:1)", "cell": {"name": "cell 3, site 128", "atoms_with_no_defect": "Ga36 Zn36 O90", "side_Å": 12.71, "film's_density_g/cm³": 5.17}, "charge": "0", "metals_about_the_vacant_site_in_the_perfect_film": "GaZn3", "atoms_within_4_Å_of_the_defect_or_described_below,_by_their_numbers_in_this_cell,_xyz_in_Å": "the vacant site: 0.00 0.00 0.00; Zn 66: -0.99 -0.48 -1.10; Zn 37: -0.62 -0.29 1.49; Zn 44: -0.31 1.86 0.16; Ga 4: 1.77 -1.24 0.12; O 75: 2.30 0.52 0.87; O 118: 0.42 -1.89 2.06; O 130: 2.50 -0.41 -1.43; O 135: -2.52 -0.55 1.46; O 124: 1.17 -2.72 -0.75; O 101: -0.92 -2.01 -2.23; O 100: -0.05 0.74 3.11; O 158: -0.10 2.81 -1.53; O 150: -2.91 0.30 -1.33; O 90: -2.11 2.31 0.77; Ga 6: 1.61 1.32 2.48; Ga 32: -3.17 0.85 0.46; O 132: 0.59 2.86 1.62; Ga 28: 3.13 1.35 -0.76; O 134: 0.61 0.45 -3.50; Ga 5: 0.77 2.21 -3.02; Ga 26: 2.10 -0.57 -3.22; O 149: 3.19 -2.07 1.00", "nuclei": [{"nucleus": "¹⁷O of atom 100", "is": "the most changed O within 4 Å", "neighbours_(and_how_many_O_each_metal_has)": "Ga at 1.87 Å (5 O), Zn at 1.93 Å (4 O), Zn at 2.00 Å (3 O)", "from_the_defect_Å": 3.2, "in_the_perfect_film": "Ga at 1.91 Å (5 O), Zn at 1.96 Å (4 O), Zn at 1.97 Å (4 O), Zn at 2.29 Å (4 O)", "moved_from_there_Å": 0.3, "in_the_perfect_film_in_r²SCAN": {"C_Q_MHz": 3.86, "η": 0.46}, "C_Q_MHz": {"r²SCAN": 4.68, "LAK": 4.48, "HSE06": 4.78}, "η": {"r²SCAN": 0.56, "LAK": 0.56, "HSE06": 0.58}}, {"nucleus": "⁶⁷Zn of atom 66", "is": "a metal with a share of the trapped electrons", "neighbours": "O at 1.90 and 2.09 Å; nearest metal Zn at 2.62 Å", "from_the_defect_Å": 1.56, "in_the_perfect_film": "O at 1.84, 1.90 and 1.97 Å; nearest metal Ga at 3.05 Å", "moved_from_there_Å": 0.33, "s_electrons_gained_in_r²SCAN": 0.06, "in_the_perfect_film_in_r²SCAN": {"C_Q_MHz": 48.8, "η": 0.42}, "C_Q_MHz": {"r²SCAN": 35.7, "LAK": 36.7, "HSE06": 37.0}, "η": {"r²SCAN": 0.8, "LAK": 0.8, "HSE06": 0.83}}, {"nucleus": "⁶⁷Zn of atom 37", "is": "a metal with a share of the trapped electrons", "neighbours": "O at 1.92, 1.99 and 2.00 Å; nearest metal Zn at 2.55 Å", "from_the_defect_Å": 1.64, "in_the_perfect_film": "O at 1.89, 1.96, 1.97 and 2.03 Å; nearest metal Zn at 2.87 Å", "moved_from_there_Å": 0.42, "s_electrons_gained_in_r²SCAN": 0.05, "in_the_perfect_film_in_r²SCAN": {"C_Q_MHz": -17.8, "η": 0.98}, "C_Q_MHz": {"r²SCAN": -15.2, "LAK": -14.8, "HSE06": -15.0}, "η": {"r²SCAN": 0.35, "LAK": 0.43, "HSE06": 0.47}}], "other_atoms_within_4_Å": {"columns": "the atom (and its neighbours), its distance from the defect in Å, C_Q in MHz in the perfect film in r²SCAN, the same here in r²SCAN, LAK and HSE06, and η here in r²SCAN", "rows": ["Zn 44 (3 O, was 4 O) 1.89 -12.8 7.5 7.3 7.1 0.79", "Ga 4 (4 O, was 5 O) 2.16 16.6 23.2 23.6 24.2 0.83", "O 75 (Ga3Zn) 2.51 -3.04 2.99 2.85 3.12 0.52", "O 118 (GaZn2) 2.83 3.50 3.84 3.64 3.95 0.40", "O 130 (Ga3Zn) 2.91 -3.02 2.96 2.78 3.07 0.88", "O 135 (GaZn2) 2.97 -4.13 4.32 3.94 4.53 0.78", "O 124 (Ga2Zn) 3.05 4.95 5.02 4.69 5.18 0.72", "O 101 (GaZn2) 3.14 4.93 5.19 4.78 5.42 0.69", "O 158 (Ga2Zn) 3.20 5.53 5.53 5.16 5.72 0.16", "O 150 (Ga2Zn2) 3.21 2.03 1.43 1.39 1.50 0.61", "O 90 (Ga2Zn) 3.23 5.38 5.35 5.00 5.53 0.71", "Ga 6 (5 O) 3.24 -16.0 -23.4 -23.6 -24.5 0.38", "Ga 32 (4 O) 3.31 -6.7 -7.2 -7.2 -7.6 0.44", "O 132 (GaZn3) 3.33 -1.98 -2.58 -2.49 -2.58 0.80", "Ga 28 (5 O) 3.50 -8.2 -8.9 -8.9 -9.2 0.87", "O 134 (Ga2Zn) 3.58 4.00 4.23 3.93 4.44 0.62", "Ga 5 (4 O) 3.82 13.7 14.6 14.7 15.1 0.33", "Ga 26 (4 O) 3.89 21.0 19.1 19.1 19.8 0.34", "O 149 (Ga2Zn) 3.93 -4.50 -4.31 -4.07 -4.47 0.97"]}, "run_times": ["r²SCAN ground state, with core levels and field gradients, in VASP, 2 runs (161 to 162 atoms): 385 to 554 s each on 16 vCPUs (Intel Xeon).", "LAK ground state, with core levels and field gradients, in VASP (161 atoms): 1,051 s on 16 vCPUs (AMD EPYC).", "HSE06 ground state, with core levels and field gradients, in VASP (161 atoms): 2,964 s on 16 vCPUs (AMD EPYC)."]}